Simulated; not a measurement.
{"formula": "V2Mn", "space_group": "Cmcm", "property": "optical response and colour of a metal", "method": {"name": "r²SCAN", "program": "dft", "known_error": "In our tests on 21 metals, its reflectance near 633 nm missed the measured one by 4 percentage points in the median, but by 19 to 28 in copper, TiN and AuAl₂, and in an earlier test by 38 in VN."}, "notes": ["The spectrum is that of independent particles, without local fields or spin–orbit coupling. The free electrons' damping isn't calculated, but taken as 0.1 eV. The transitions between bands are smeared by 0.1 eV, and their lifetimes, which would smooth peaks and dips, are left out.", "A reflectance is a flat surface's at normal incidence, and the colour is that of its mirror reflection in daylight. They and ε are means over polarisations. The film is free-standing and has that mean ε, and the sunlight is AM1.5G. The sphere is far smaller than the wavelength, and a value for a range is a mean over photon energy. The dip is the lowest clear local minimum from 390 to 750 nm, and its place is only rough.", "These are the figures of the magnetic order that is given, and can change much with that order. The plasma energy and colour can be far off if the moments are false.", "The lowest plasmon is taken as the first energy at which ε₁ rises through zero with an ε₂ under 2, or under 5 if that zero is sharp. The strongest peak of energy loss can lie far higher. Over 8 eV ε₁ often grazes zero, so the plasmon can be many eV wide, and another zero could have counted. Its energy hasn't been tested against measurement.", "The remaining notes are on the crystal's structure and ground state.", "r²SCAN can give a metal moments that are too large, or that the real one lacks, and can choose the wrong order."], "structure": {"cell": {"a": 2.92, "b": 12.689, "c": 4.078}, "sites": [["V", "4c", 0, 0.0818, 0.25], ["V", "4c", 0, 0.7525, 0.25], ["Mn", "4c", 0, 0.4185, 0.25]], "relaxed_in": "r²SCAN", "starting_structure": "a calculated one from the Alexandria database"}, "values": {"unscreened_plasma_energy_of_free_electrons_eV": 4.86, "least_unscreened_plasma_energy_over_polarisations_eV": 3.71, "polarisation_of_plasmon_and_onset": "along a", "lowest_plasmon_eV": 10.46, "interband_onset_eV": null, "reflectance_percent": {"450 nm": 55, "550 nm": 57, "633 nm": 60, "650 nm": 60}, "permittivity_at_633_nm": {"ε1": 1.6, "ε2": 31}, "dip_in_reflectance": {"wavelength_nm": 460, "reflectance_percent": 55}, "interband_ε2": {"0.5 eV": 59, "0.75 eV": 41, "1 eV": 37, "1.25 eV": 38, "1.5 eV": 37, "2 eV": 30, "3 eV": 27, "5 eV": 10}, "colour_CIELAB": {"L*": 80, "a*": 1, "b*": 2, "C*": 2}, "sunlight_absorbed_by_an_opaque_piece_percent": 39, "daylight_through_a_10_nm_film_percent": 15, "width_of_hyperbolic_range_eV": 0.0, "absorption_of_a_small_sphere_in_water_um2_per_um3": {"400 to 700 nm": 9.2, "700 to 1350 nm": 3.6}, "mean_interband_ε2_from_800_to_2500_nm": 40}, "ground_state": {"method": "r²SCAN", "program": "dft", "energy_above_hull_meV_per_atom": 14, "magnetic_order": "ferrimagnetic", "kind_of_order_is_decided_in_this_method": false}, "notes_on_the_results": {"notes": ["The free electrons' plasma energy is 4.86 eV (5.4 along a, 3.7 along b and 5.3 along c). The plasmon is given for light polarised along a, where the crystal conducts best. That polarisation's ε₁ first rises through zero at 0.96 eV, but with an ε₂ of 39 that is too damped to count as a plasmon. The lowest zero that is sharp, or has little loss, is the plasmon at 10.46 eV.", "Up to 8 eV, the mean ε₂ of the transitions between bands has a local peak of 5.1 at 7.3 eV. For light polarised along a, the ε₂ of the transitions between bands is already over 1 at 0.3 eV, the lowest energy that is looked at, so no onset is given. A clear window, in which it stays under 1 just above the plasmon, is looked for only where the plasmon lies under 5 eV.", "The absorption of a small sphere of it in water has no strong, clear peak between 0.5 and 5 eV, but rises to 35 μm² per μm³ by 5 eV. The sphere's plasmon needs ε₁ near −3.5 and a small ε₂.", "From 1.49 eV to 1.73 eV, ε₁ is negative for one polarisation and positive for another, and that is the widest of several such stretches. But to count as hyperbolic it has to be larger in size than ε₂ in both, and no such range is 0.05 eV wide. Within that stretch it comes nearest at 1.60 eV, where ε is −0.87 + 36i along a, 9.3 + 36i along b and 6.9 + 38i along c."]}, "run_times": {"this_property": ["r²SCAN single point with independent-particle optics (6 atoms, 1,120 k-points, 560-point k-mesh for the optics, 98 bands, k·p interpolation between the k-points, spin-polarised): 5.6 min on 4 vCPUs (Intel Xeon)."]}}